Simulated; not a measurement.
{"formula": "CaGa3Ge", "space_group": "Cm", "property": "Bader charges", "method": {"name": "r²SCAN, with Bader's analysis of the density", "program": "our DFT code", "known_error": "In our tests on over 100 crystals, our DFT code's and VASP's mean charges of an element differed by 0.01 e in the median, and by about 0.3 e at most, in perchlorates, where our DFT code's match a calculation with all the electrons."}, "notes": ["Sites are numbered by element in the order of the structure's list, and are given only where an element's atoms differ by 0.05 e or more.", "A Bader charge is not an oxidation state: in a salt it's usually smaller, and in an alloy it also counts how the atoms share the space.", "Our own script averages the atoms' charges, and gives any maximum of the density on a bond between two like atoms of a non-metal or metalloid to those atoms.", "Electrons between the atoms, as in an electride, count as an atom's unless the density has a maximum there."], "structure": {"cell": {"a": 6.39, "b": 5.8, "c": 5.879, "beta": 107.99}, "sites": [["Ca", "2a", 0, 0, 0], ["Ga", "2a", 0.4005, 0, 0.7735], ["Ga", "4b", 0.0216, 0.22, 0.5077], ["Ge", "2a", 0.6072, 0, 0.2167]], "relaxed_in": "r²SCAN", "starting_structure": "a calculated one from the Alexandria database"}, "values": {"mean_charges_e": {"Ca": 1.39, "Ga": -0.19, "Ge": -0.81}, "charges_of_unlike_sites_e": {"Ga1": -0.4, "Ga2": -0.09}, "mean_basin_volumes_Å3": {"Ca": 14.8, "Ga": 20.7, "Ge": 26.6}}, "ground_state": {"method": "r²SCAN", "program": "our DFT code", "energy_above_hull_meV_per_atom": 84, "magnetic_order": "none"}, "run_times": {"this_property": ["Our DFT code, r²SCAN single point with Bader charges (5 atoms, 980 k-points): 46 s on 4 vCPUs (AMD EPYC)."]}}